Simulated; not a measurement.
{"formula": "VRhIr2", "space_group": "Cmcm", "property": "magnetic ground state among collinear orders", "method": {"name": "r²SCAN", "program": "dft", "known_error": "On metals of V to Ni other than oxides and halides in our tests, it told rightly whether a magnet has a net moment or is an antiferromagnet in 82 of 96, made strong magnets' net moments 14% too large on average, and gave moments to 13 of 22 that have no magnetic order. Its competing phases and elements may have used any of our builds. Put on one zero, their energies agreed within 0.13 meV per atom in nine of ten, but about one magnetic run in fifty ended in another state."}, "notes": ["The values leave out spin–orbit coupling."], "values": {"magnetic_order": "none", "kind_of_order_is_decided_in_this_method": true, "net_moment_μB_per_formula_unit": 0.0}, "structure": {"cell": {"a": 5.424, "b": 9.337, "c": 4.313}, "sites": [["V", "4c", 0, 0.1652, 0.25], ["Rh", "4c", 0, 0.6674, 0.25], ["Ir", "8g", 0.2495, 0.9161, 0.25]], "relaxed_in": "r²SCAN", "starting_structure": "a calculated one from the Open Quantum Materials Database"}, "ground_state": {"method": "r²SCAN", "program": "dft", "energy_above_hull_meV_per_atom": 0}, "notes_on_the_results": {"notes": ["No lower state came from starting with parallel or opposed spins."]}}